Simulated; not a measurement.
{"formula": "La8PdAs3Te4", "space_group": "R-3m", "property": "magnetic moments under pressure", "method": {"name": "r²SCAN+rVV10, from cells of slightly less and more volume with the shape and atoms relaxed, at 0 K", "program": "dft", "known_error": "In our tests of r²SCAN on three strongly magnetic metals, the net moment's fall with pressure was within 12% of the measured one in two of them, but three times too small in YFe₂, and in 29 crystals whose d ln m/d ln V was 1 or more, another meta-GGA found no magnetic order in half, and typically differed by a factor of two in the rest."}, "notes": ["The values leave out spin–orbit coupling."], "caution": "Some of these results are doubtful; see the notes after them.", "values": {"log_moment_slope_with_log_volume": null, "hydrostatic_bulk_modulus_GPa": 62.9}, "structure": {"cell": {"a": 8.87, "c": 22.16}, "sites": [["La", "6c", 0, 0, 0.2585], ["La", "18h", 0.1677, 0.8323, 0.5922], ["Pd", "3a", 0, 0, 0], ["As", "9e", 0.5, 0, 0], ["Te", "3b", 0, 0, 0.5], ["Te", "9d", 0.5, 0, 0.5]], "relaxed_in": "r²SCAN+rVV10", "starting_structure": "a calculated one from the Alexandria database"}, "ground_state": {"method": "r²SCAN+rVV10", "program": "dft", "energy_above_hull_meV_per_atom": 40, "magnetic_order": "ferromagnetic", "kind_of_order_is_decided_in_this_method": false}, "notes_on_the_results": {"notes": ["With 2% less and more volume (steps of 0.02 in ln V), and the shape and atoms relaxed, in the same magnetic order, the pressure changes by +1.31 and −1.21 GPa, which is a bulk modulus of 62.9 GPa. Each 1% of volume changes a by 0.33% and c by 0.34%.", "The integral of the spin density's size, which is 0.13 μB per atom, changes by −8.24% when squeezed and by +4.40% when stretched. Those make no single slope, as where the spin state changes. The squeezed side alone gives a d ln m/d ln V of 4.12 and the stretched side 2.20, and neither counts as a result.", "The remaining notes are on the crystal's structure and ground state.", "The magnetic order is undecided, since the lowest states are too close to rank with confidence. DFT often gives a metal weak moments that the real one lacks, so this one's may not be real."]}, "run_times": {"this_property": ["r²SCAN+rVV10 relaxation in a fixed cell, 5 runs (16 atoms, 6×6×6 k-mesh, spin-polarised): from 45 s (3 steps) to 4.7 min (4 steps) on 16 vCPUs, summing to 10 min."]}}